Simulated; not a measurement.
{"formula": "Sc2RhGe3", "space_group": "Cm", "property": "optical response and colour of a metal", "method": {"name": "r²SCAN", "program": "dft", "known_error": "In our tests on 21 metals, its reflectance near 633 nm missed the measured one by 4 percentage points in the median, but by 19 to 28 in copper, TiN and AuAl₂, and in an earlier test by 38 in VN."}, "notes": ["The spectrum is that of independent particles, without local fields or spin–orbit coupling. The free electrons' damping isn't calculated, but taken as 0.1 eV. The transitions between bands are smeared by 0.1 eV, and their lifetimes, which would smooth peaks and dips, are left out.", "A reflectance is a flat surface's at normal incidence, and the colour is that of its mirror reflection in daylight. They and ε are means over polarisations. The film is free-standing and has that mean ε, and the sunlight is AM1.5G. The sphere is far smaller than the wavelength, and a value for a range is a mean over photon energy.", "The lowest plasmon is taken as the first energy at which ε₁ rises through zero with an ε₂ under 2, or under 5 if that zero is sharp. The strongest peak of energy loss can lie far higher. Over 8 eV ε₁ often grazes zero, so the plasmon can be many eV wide, and another zero could have counted. Its energy hasn't been tested against measurement."], "structure": {"cell": {"a": 9.869, "b": 4.255, "c": 6.527, "beta": 129.86}, "sites": [["Sc", "2a", 0, 0, 0], ["Sc", "2a", 0.1063, 0, 0.6002], ["Rh", "2a", 0.3761, 0, 0.5654], ["Ge", "2a", 0.3857, 0, 0.1921], ["Ge", "2a", 0.6836, 0, 0.9467], ["Ge", "2a", 0.7254, 0, 0.4101]], "relaxed_in": "r²SCAN", "starting_structure": "a calculated one from the Alexandria database"}, "values": {"unscreened_plasma_energy_of_free_electrons_eV": 3.28, "least_unscreened_plasma_energy_over_polarisations_eV": 2.84, "polarisation_of_plasmon_and_onset": "in the direction in which the crystal conducts best", "lowest_plasmon_eV": 17.07, "interband_onset_eV": null, "reflectance_percent": {"450 nm": 54, "550 nm": 55, "633 nm": 55, "650 nm": 55}, "permittivity_at_633_nm": {"ε1": 1.2, "ε2": 23}, "interband_ε2": {"0.5 eV": 83, "0.75 eV": 56, "1 eV": 44, "1.25 eV": 33, "1.5 eV": 28, "2 eV": 23, "3 eV": 16, "5 eV": 9.7}, "colour_CIELAB": {"L*": 79, "a*": 0, "b*": 1, "C*": 1}, "sunlight_absorbed_by_an_opaque_piece_percent": 41, "daylight_through_a_10_nm_film_percent": 20, "width_of_hyperbolic_range_eV": 0.0, "absorption_of_a_small_sphere_in_water_um2_per_um3": {"400 to 700 nm": 13, "700 to 1350 nm": 4.6}, "mean_interband_ε2_from_800_to_2500_nm": 46}, "ground_state": {"method": "r²SCAN", "program": "dft", "energy_above_hull_meV_per_atom": 102, "magnetic_order": "none"}, "notes_on_the_results": {"notes": ["The free electrons' plasma energy is 3.28 eV (3.8 at 53° from a, 3.2 along b and 2.8 at 13° from c). The plasmon is given for light polarised in the direction in which the crystal conducts best. That polarisation's ε₁ first rises through zero at 0.95 eV, but with an ε₂ of 44 that is too damped to count as a plasmon. The lowest zero that is sharp, or has little loss, is the plasmon at 17.07 eV.", "Up to 8 eV, the mean ε₂ of the transitions between bands has a local peak of 84 at 0.5 eV. For light polarised in the direction in which the crystal conducts best, the ε₂ of the transitions between bands is already over 1 at 0.3 eV, the lowest energy that is looked at, so no onset is given. A clear window, in which it stays under 1 just above the plasmon, is looked for only where the plasmon lies under 5 eV.", "At 633 nm, by axis, ε is −1.7 + 20i along b, −1.0 + 29i at 14° from a and 6.4 + 20i at 26° from c. Depending on the polarisation, the reflectance runs from 50 to 60%, a contrast of 10 points.", "The absorption of a small sphere of it in water has no strong, clear peak between 0.5 and 5 eV, but rises to 55 μm² per μm³ by 5 eV. The sphere's plasmon needs ε₁ near −3.5 and a small ε₂.", "From 1.27 eV to 3.00 eV, ε₁ is negative for one polarisation and positive for another, and that is the widest of several such stretches. But to count as hyperbolic it has to be larger in size than ε₂ in both, and no such range is 0.05 eV wide. Within that stretch it comes nearest at 1.64 eV, where ε is −6.4 + 25i along b and 6.0 + 25i at 22° from c."]}, "run_times": {"this_property": ["r²SCAN single point with independent-particle optics (6 atoms, 560 k-points, 280-point k-mesh for the optics, 88 bands, k·p interpolation between the k-points): 2.5 min on 4 vCPUs (Intel Xeon)."]}}